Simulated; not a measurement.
{"formula": "Li4Be3(PO4)3I", "space_group": "P-43n", "property": "elastic stiffness", "method": {"name": "r²SCAN, from the stresses under strains of about 1% with the atoms relaxed, at 0 K", "program": "dft", "known_error": "In our tests of r²SCAN on semiconductors and insulators without moments, the bulk modulus was typically 6% from the measured one (167 crystals), and the shear modulus 4%, mostly too high (57)."}, "notes": ["The constants are the independent ones, in Voigt's notation.", "The first three moduli are a polycrystal's, as Hill's means of Reuss's and Voigt's bounds, and they give the sound speeds and the Debye temperature. The hydrostatic bulk modulus is a single crystal's, in the limit of zero pressure. The minimum conductivity is Cahill's estimate of what vibrations alone would carry in the same solid fully disordered, at high temperature, and isn't the crystal's.", "An elastically stable crystal can still have unstable vibrations.", "The values leave out spin–orbit coupling.", "The remaining notes are on the crystal's structure and ground state.", "The gap in r²SCAN is typically 20 to 30% too narrow, by our tests.", "With spin–orbit coupling a gap in r²SCAN is usually too narrow, so it needn't be nearer the real one than the gap without."], "caution": "The crystal's structure or ground state is in some doubt; see the notes after the results.", "values": {"bulk_modulus_GPa": 74.3, "shear_modulus_GPa": 46.4, "young_modulus_GPa": 115, "poisson_ratio": 0.24, "elastically_stable": true, "elastic_constants_GPa": {"C11": 124, "C12": 49.5, "C44": 53.8}, "density_g_per_cm3": 2.86, "hydrostatic_bulk_modulus_GPa": 74.3, "bulk_modulus_bounds_GPa": [74.3, 74.3], "shear_modulus_bounds_GPa": [45.7, 47.2], "universal_anisotropy_index": 0.16, "bulk_over_shear_modulus": 1.6, "young_moduli_along_x_y_z_GPa": [95.6, 95.6, 95.6], "linear_compressibilities_along_x_y_z_per_TPa": [4.49, 4.49, 4.49], "longitudinal_sound_speed_km_per_s": 6.9, "transverse_sound_speed_km_per_s": 4.03, "mean_sound_speed_km_per_s": 4.47, "debye_temperature_K": 585, "minimum_lattice_thermal_conductivity_W_per_m_K": 1.6}, "structure": {"cell": {"a": 8.154}, "sites": [["Li", "8e", 0.195, 0.195, 0.195], ["Be", "6c", 0.25, 0.5, 0], ["P", "6d", 0.25, 0, 0.5], ["O", "24i", 0.0759, 0.3622, 0.646], ["I", "2a", 0, 0, 0]], "relaxed_in": "r²SCAN", "starting_structure": "a calculated one from the Materials Project"}, "ground_state": {"method": "r²SCAN", "program": "dft", "energy_above_hull_meV_per_atom": 0, "magnetic_order": "none"}, "notes_on_the_results": {"notes": ["The remaining notes are on the crystal's structure and ground state.", "The competing phase LiI in space group P6_3mc has its ions in tetrahedra, and isn't the usual form, which is rock salt."]}, "run_times": {"this_property": ["r²SCAN relaxation in a fixed cell for the elastic constants, 3 runs (46 atoms, 32 k-points): from 20 s to 58 s (both of those: 6 steps) on 16 vCPUs, summing to 1.7 min."]}}